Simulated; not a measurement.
{"formula": "RbCdCrF6", "space_group": "Imma", "property": "effective masses", "method": {"name": "r²SCAN+U without spin–orbit coupling or phonons, as the bare bands' conductivity masses, averaged over each edge's carriers at 300 K", "program": "The DFT code and BoltzTraP2 26.3.1"}, "notes": ["A carrier's mass is the harmonic mean over directions.", "The distance to the next band is the least at one k-point, among the states within 0.1 eV of the edge.", "The moments are held in their order, which a real crystal may have lost at 300 K. Another order, even of nearly the same energy, can halve or double a heavy mass.", "Values are capped at 50 mₑ. A heavier mass is only rough, and the interpolation's noise can make it far too light.", "These masses can depend strongly on the U, and with the same U two codes differed by a quarter in one of our tests. Real carriers in such a crystal may hop as small polarons, which are left out.", "The remaining notes are on the crystal's structure and ground state.", "In our tests on five chlorides and bromides, the gap in r²SCAN with a U was up to 1.5 eV too narrow. We have tested no fluoride, whose gap may be several eV too narrow.", "r²SCAN+U can choose the wrong magnetic order, or give one to a crystal that really has none."], "caution": "Some of these results are doubtful; see the notes after them.", "structure": {"cell": {"a": 7.359, "b": 7.462, "c": 10.142}, "sites": [["Rb", "4e", 0, 0.25, 0.5983], ["Cd", "4a", 0, 0, 0], ["Cr", "4c", 0.25, 0.25, 0.25], ["F", "4e", 0, 0.25, 0.2031], ["F", "4e", 0, 0.25, 0.8941], ["F", "16j", 0.2307, 0.0705, 0.3818]], "relaxed_in": "r²SCAN+U (U = 1 eV on Cr)", "starting_structure": "a calculated one from the Alexandria database"}, "values": {"electron_mass_mₑ": 1.2, "electron_masses_by_direction_mₑ": {"along a": 0.85, "along b": 1.3, "along c": 1.5}, "electron_density_of_states_mass_mₑ": 1.1, "effective_density_of_conduction_states_at_300_K_per_cm3": 2.7e+19, "conduction_bottom_at": "Γ", "distance_to_the_next_conduction_band_of_its_spin_eV": 0.28, "hole_mass_mₑ": "over 50", "hole_masses_by_direction_mₑ": {"along c": "over 50", "along b": "over 50", "along a": "over 50"}, "hole_density_of_states_mass_mₑ": 25, "effective_density_of_valence_states_at_300_K_per_cm3": 3.1e+21, "valence_top_at": "Γ", "distance_to_the_next_valence_band_of_its_spin_eV": 0.25}, "ground_state": {"method": "r²SCAN+U", "program": "dft", "energy_above_hull_meV_per_atom": 16, "magnetic_order": "antiferromagnetic"}, "notes_on_the_results": {"notes": ["Holes, whose edge lies at Γ: 90 mₑ along c, 170 along b and 170 along a, with a harmonic mean of 130. Their density-of-states mass, with all bands and valleys, is 24.6 mₑ. At the edge's own wavevector, the next band of its spin lies 0.26 eV lower. Among the states within 0.1 eV of the edge, that vertical distance falls to about 0.25 eV."], "on_the_method": {"known_error": "We have no test on magnets or on bands as narrow as its holes', whose masses depend strongly on the functional and the U, and whose real carriers often hop as small polarons."}}, "run_times": {"this_property": ["r²SCAN+U single point with band energies, 5 runs (18 atoms, 5×5×5 k-mesh, spin-polarised): from 23 s (bands at 57 k-points) to 61 s (bands at 220 k-points) on 16 vCPUs, summing to 3.4 min.", "BoltzTraP2, band interpolation and Boltzmann transport (18 atoms, 10 bands, 510 irreducible k-points): 7 s on 4 vCPUs (Intel Xeon).", "Together these used 55 vCPU-minutes."]}}